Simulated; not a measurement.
{"formula": "C8H8N2O4", "space_group": "P-1", "property": "relaxed structure and formation energy", "method": {"name": "r²SCAN+rVV10", "program": "dft", "known_error": "On molecular and organic crystals with hydrogen in our tests, none with a Hubbard U, it put 14 formation energies 0.1 eV per atom below their measured enthalpies, and made volumes 5% too small, on average. Its competing phases and elements may have used any of our builds. Put on one zero, their energies agreed within 0.13 meV per atom in nine of ten, but about one magnetic run in fifty ended in another state."}, "notes": ["The hull is built from a list of measured and predicted phases of these elements, in the same method. Most of those were relaxed by a learned potential and then loosely by DFT, which in a few left the potential's cell as it was.", "The formation energy leaves out zero-point energy, which matters with so much hydrogen, and in our tests those of compounds rich in N–H bonds lay 0.06 to 0.19 eV per atom below their measured enthalpies.", "The cohesive energy is relative to free atoms, and not to free molecules.", "An organic compound can lie far above the hull and still keep, since its bonds change only over high barriers.", "The groups are judged by their atoms' distances, and leave out bonds to metals.", "A label such as C1 counts that element's sites, in the structure's order.", "The formation energy is relative to graphite, H₂ molecules, O₂ molecules and N₂ molecules.", "Our list of phases has no other structure of this formula, so none was compared.", "In a crystal of molecules, the gap in r²SCAN+rVV10 was typically 35 to 45% narrower than by G₀W₀ in our tests."], "values": {"formation_energy_eV_per_atom": -0.278, "energy_above_hull_meV_per_atom": 344, "cohesive_energy_eV_per_atom": 4.88, "band_gap_eV": 2.28, "gap_is_direct": false, "least_direct_gap_eV": 2.3, "density_g_per_cm3": 1.64, "volume_Å3_per_atom": 9.03, "magnetic_order": "none", "covalent_groups_of_non_metals_per_formula_unit": {"C8H8N2O4": 1}, "dimensions_of_bonding": 0, "is_polar": false, "nearest_neighbours_Å": {"H–N": 1.02, "C–H": 1.08, "C–O": 1.21, "O–N": 1.23, "C–N": 1.37}, "neighbours": {"C1, C2, C6 and C7": "1 H at 1.08 Å and 2 C at 1.38 to 1.41 Å (C–C–C 119 to 121°)", "C3 and C4": "2 C at 1.39 to 1.41 Å and 1 N at 1.38 to 1.44 Å", "C5": "2 O at 1.21 and 1.35 Å and 1 N at 1.37 Å", "C8": "3 H at 1.09 Å and 1 O at 1.44 Å", "H1, H2, H3, H5, H6, H7 and H8": "1 C at 1.08 to 1.09 Å", "H4": "1 N at 1.02 Å, facing 1 O at 1.94 Å (N–H···O 166°)", "O1 and O2": "1 N at 1.23 to 1.24 Å", "O3": "1 C at 1.21 Å", "O4": "2 C at 1.35 and 1.44 Å (114° apart)", "N1": "2 O at 1.23 and 1.24 Å (122° apart) and 1 C at 1.44 Å", "N2": "1 H at 1.02 Å and 2 C at 1.37 and 1.38 Å (C–N–C 127°)"}, "lowest_mixture_of_other_formulas": [{"formula": "NH4HCO3", "space_group": "Pccn", "share_of_atoms": 0.455, "formation_energy_eV_per_atom": -0.965, "structure_is_from": "the Materials Project"}, {"formula": "C", "share_of_atoms": 0.295}, {"formula": "NH4CH2O2N", "space_group": "Ibam", "share_of_atoms": 0.25, "formation_energy_eV_per_atom": -0.731, "structure_is_from": "the Materials Project"}], "energy_above_that_mixture_meV_per_atom": 344}, "measured": ["Measured at 298 K: a = 7.427 Å, b = 8.100 Å, c = 8.538 Å, α = 101.63°, β = 97.91° and γ = 116.66° (Cai et al., Acta Crystallographica E, 2011; COD 2230267). The relaxed volume is 8.5% smaller. In the measured cell, the relaxed fractional coordinates put every atom but H within 0.15 Å of its measured place, and every H within 0.30 Å. A measured place of H is often rough, above all where it was found with X-rays, which hardly see H and put it too near the atom that it is bonded to.", "Measured: volume 9.86 Å³/atom (298 K, diffraction)."], "structure": {"cell": {"a": 7.024, "b": 7.975, "c": 8.514, "alpha": 102.8, "beta": 97.48, "gamma": 117.54}, "sites": [["C", "2i", 0.212, -0.01, 0.2275], ["C", "2i", 0.212, 0.8618, 0.3122], ["C", "2i", 0.2383, 0.1717, 0.3175], ["C", "2i", 0.2405, 0.9135, 0.4861], ["C", "2i", 0.2547, 0.7862, 0.7239], ["C", "2i", 0.2699, 0.2273, 0.4901], ["C", "2i", 0.2729, 0.0995, 0.5753], ["C", "2i", 0.2725, 0.6204, 0.9151], ["H", "2i", 0.1239, 0.6122, 0.9475], ["H", "2i", 0.1921, 0.9525, 0.094], ["H", "2i", 0.192, 0.7195, 0.2461], ["H", "2i", 0.2293, 0.6516, 0.484], ["H", "2i", 0.2905, 0.3694, 0.5568], ["H", "2i", 0.2954, 0.1401, 0.7088], ["H", "2i", 0.2764, 0.4857, 0.9145], ["H", "2i", 0.4219, 0.7527, 1.0015], ["O", "2i", 0.2258, 0.2601, 0.0793], ["O", "2i", 0.2292, 0.4535, 0.3034], ["O", "2i", 0.2609, 0.9166, 0.8333], ["O", "2i", 0.262, 0.6274, 0.7465], ["N", "2i", 0.2312, 0.3022, 0.2279], ["N", "2i", 0.2372, 0.7741, 0.5592]], "relaxed_in": "r²SCAN+rVV10", "before_relaxation": {"source": "a measured one from the Crystallography Open Database", "space_group": "P-1", "cell": {"a": 7.427, "b": 8.1, "c": 8.538, "alpha": 101.63, "beta": 97.91, "gamma": 116.66}, "sites": [["C", "2i", 0.2141, 0.0042, 0.2334], ["C", "2i", 0.2173, 0.8786, 0.3174], ["C", "2i", 0.2355, 0.1774, 0.3218], ["C", "2i", 0.2433, 0.9234, 0.4884], ["C", "2i", 0.2591, 0.7904, 0.7229], ["C", "2i", 0.2633, 0.226, 0.4909], ["C", "2i", 0.267, 0.0997, 0.575], ["C", "2i", 0.2798, 0.6171, 0.9095], ["H", "2i", 0.1582, 0.6095, 0.9419], ["H", "2i", 0.1979, 0.9739, 0.1196], ["H", "2i", 0.2018, 0.7607, 0.2595], ["H", "2i", 0.235, 0.687, 0.501], ["H", "2i", 0.2796, 0.3445, 0.5481], ["H", "2i", 0.2853, 0.1318, 0.6891], ["H", "2i", 0.2871, 0.5023, 0.9122], ["H", "2i", 0.4024, 0.7283, 0.9846], ["O", "2i", 0.2176, 0.2718, 0.0861], ["O", "2i", 0.2327, 0.4584, 0.3089], ["O", "2i", 0.2635, 0.9136, 0.831], ["O", "2i", 0.2673, 0.634, 0.7437], ["N", "2i", 0.2288, 0.3111, 0.233], ["N", "2i", 0.245, 0.7846, 0.5624]]}}, "notes_on_the_results": {"notes": ["DFT reaches this structure both by itself and after a learned potential has taken the relaxation's first steps. No distortion of lower symmetry was looked for, except any that an order of spins or orbitals brings, so the crystal may be unstable against one.", "Its volume ends 8% smaller than in the measured structure from which it began. The calculation leaves out thermal and zero-point expansion.", "The strongest bonds, judged by their lengths, form separate C₈H₈O₄N₂ groups, and the shortest contact between those is H–O at 1.94 Å. Between atoms other than H it is O–N at 2.94 Å.", "No moments survive from a start with parallel spins.", "The band gap is indirect, from a point near k = (0.28, −0.09, 0.36) to the zone-boundary point k = (0.5, 0, −0.5). The least direct gap lies at the zone-boundary point k = (0.5, 0, −0.5). Here k is in the reciprocal axes of the conventional cell."]}, "run_times": {"relaxation_and_ground_state": ["The learned potential PET-MAD, first guess at the structure, which DFT may not use (44 atoms): 26 s on 4 vCPUs (Intel Xeon).", "r²SCAN+rVV10 single point, 2 runs (44 atoms, 3×3×3 k-mesh, spin-polarised): 9 to 15 s each on 16 vCPUs (Intel Xeon).", "r²SCAN+rVV10 relaxation, 5 runs (44 atoms): from 6 s (18 k-points, 2 steps) to 26 s (3×3×3 k-mesh, 13 steps) on 16 vCPUs, summing to 77 s.", "r²SCAN+rVV10 single point with band energies, 2 runs (44 atoms, 36 k-points): 8 s (bands at 22 k-points) and 22 s (bands at 78 k-points) on 16 vCPUs (Intel Xeon).", "Together these used 37 vCPU-minutes."]}}